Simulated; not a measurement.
{"formula": "Fe6CoGe", "space_group": "P4/mmm", "property": "magnetic moments under pressure", "method": {"name": "r²SCAN, from cells of slightly less and more volume with the shape and atoms relaxed, at 0 K", "program": "dft", "known_error": "In our tests of r²SCAN on three strongly magnetic metals, the net moment's fall with pressure was within 12% of the measured one in two of them, but three times too small in YFe₂, and in 29 crystals whose d ln m/d ln V was 1 or more, another meta-GGA found no magnetic order in half, and typically differed by a factor of two in the rest."}, "notes": ["The remaining notes are on the crystal's structure and ground state.", "r²SCAN puts the magnetic metals Cr, Fe and Co too low in energy beside many of their compounds, so one that has been made can seem unstable, most of all where that element is among its competing phases.", "r²SCAN can give a metal moments that are too large, or that the real one lacks, and can choose the wrong order."], "structure": {"cell": {"a": 4.065, "c": 5.759}, "sites": [["Fe", "1a", 0, 0, 0], ["Fe", "1d", 0.5, 0.5, 0.5], ["Fe", "4i", 0, 0.5, 0.2599], ["Co", "1b", 0, 0, 0.5], ["Ge", "1c", 0.5, 0.5, 0]], "relaxed_in": "r²SCAN", "starting_structure": "a calculated one from the Open Quantum Materials Database"}, "values": {"log_moment_slope_with_log_volume": 0.66, "hydrostatic_bulk_modulus_GPa": 158}, "ground_state": {"method": "r²SCAN", "program": "dft", "energy_above_hull_meV_per_atom": 31, "magnetic_order": "ferromagnetic"}, "notes_on_the_results": {"notes": ["With 2% less and more volume (steps of 0.02 in ln V), and the shape and atoms relaxed, in the same magnetic order, the pressure changes by +3.19 and −3.12 GPa, which is a bulk modulus of 158 GPa. Each 1% of volume changes a by 0.46% and c by 0.07%.", "The integral of the spin density's size, which is 2.46 μB per atom, changes by −1.40% when squeezed and by +1.23% when stretched, so d ln m/d ln V is 0.66. The net moment changes by −0.251 and +0.214 μB per formula unit."]}, "run_times": {"this_property": ["r²SCAN relaxation in a fixed cell, 7 runs (8 atoms, 864 k-points, spin-polarised): from 13 s (1 step) to 27 s (3 steps) on 16 vCPUs (AMD EPYC), summing to 2.1 min."]}}